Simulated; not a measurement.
{"formula": "U2Mn12P7", "space_group": "P-6", "property": "plasma frequency and Fermi velocity", "method": {"name": "r²SCAN", "program": "The DFT code and BoltzTraP2 26.3.1", "known_error": "In our tests on 28 metals, its plasma frequencies missed the measured ones by 13% in the median and were mostly too high, most of all in the magnets Fe and FeSn, at 1.7 and 2.6 times the measured."}, "notes": ["BoltzTraP2 interpolated the bands from 252 irreducible k-points. The sums over the Fermi surface are at 300 K, without spin–orbit coupling. The plasma frequency is Drude's, unscreened. All electrons are taken to have one mean free path λ, which isn't calculated. Correlations that make electrons heavier are left out.", "In reality an actinide's 5f bands are much changed by spin–orbit coupling and by correlation, which are left out, so these figures are only a rough guide wherever those bands reach the Fermi level.", "These are the figures of the magnetic order that is given, and can change much with that order.", "The remaining notes are on the crystal's structure and ground state.", "A partly filled 5f shell has several states in r²SCAN, and a calculation can end in one that is up to 0.1 eV per atom above the lowest, with another gap and another ranking of the magnetic orders. In our tests, r²SCAN's volumes for metals with moments on uranium ran from 4% too small to 7% too large.", "DFT can miss strong correlation in the 5f bands of uranium, so the real states at the Fermi level may be quite different.", "r²SCAN can give a metal moments that are too large, or that the real one lacks, and can choose the wrong order.", "r²SCAN's large moments on Mn made several metals' volumes over 5% too large in our tests."], "caution": "The crystal's structure or ground state is in some doubt; see the notes after the results.", "structure": {"cell": {"a": 9.729, "c": 3.591}, "sites": [["U", "1a", 0, 0, 0], ["U", "1d", "1/3", "2/3", 0.5], ["Mn", "3j", 0.0985, 0.389, 0], ["Mn", "3j", 0.3935, 0.2157, 0], ["Mn", "3k", 0.0494, 0.7691, 0.5], ["Mn", "3k", 0.5375, 0.1033, 0.5], ["P", "1e", "2/3", "1/3", 0], ["P", "3j", 0.0823, 0.626, 0], ["P", "3k", 0.2526, 0.0426, 0.5]], "relaxed_in": "r²SCAN", "starting_structure": "a calculated one from the Materials Project"}, "values": {"plasma_frequency_eV": 1.26, "rms_fermi_velocity_1e5_m_per_s": 1.07, "resistivity_times_mean_free_path_1e-16_ohm_m2": 38.9, "lowest_plasma_frequency_eV": 0.81, "highest_plasma_frequency_eV": 1.87, "resistivity_times_mean_free_path_along_best_axis_1e-16_ohm_m2": 19.2, "resistivity_times_mean_free_path_along_worst_axis_1e-16_ohm_m2": 80.0, "spin_polarisation_of_current_percent": -21}, "ground_state": {"method": "r²SCAN", "program": "dft", "energy_above_hull_meV_per_atom": 0, "magnetic_order": "ferrimagnetic"}, "notes_on_the_results": {"notes": ["The plasma frequency is 0.81 eV in the ab plane and 1.87 along c, with a root mean square of 1.26.", "The resistivity times λ is 80.0 × 10⁻¹⁶ Ω m² in the ab plane and 19.2 along c, with a harmonic mean of 38.9.", "The mean plasma frequency is 0.79 eV for the majority spin and 0.98 eV for the minority spin, which add in squares. In these sums the two spins have 0.50 and 0.25 states per eV and atom, with root-mean-square velocities of 0.83 and 1.45 × 10⁵ m/s. With one relaxation time, the current's spin polarisation is 21%, in favour of the minority spin.", "The remaining notes are on the crystal's structure and ground state.", "The ground state's moments on uranium are the spins alone, without the orbital moments that spin–orbit coupling brings. The real moments on uranium, and their order, may be quite different, and in many such metals they vanish."]}, "run_times": {"this_property": ["r²SCAN single point with band energies, 5 runs (21 atoms, 350 k-points, spin-polarised): from 2.4 min (bands at 35 k-points) to 5.9 min (bands at 320 k-points) on 16 vCPUs, summing to 21 min.", "BoltzTraP2, band interpolation and Boltzmann transport, 3 runs (21 atoms): from 6 s (22 bands, 35 irreducible k-points) to 6 s (23 bands, 252 irreducible k-points) on 4 vCPUs (AMD EPYC), summing to 18 s.", "Together these used 5.7 vCPU-hours."]}}